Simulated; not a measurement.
{"formula": "Na2LiNpO4", "space_group": "P2/m", "property": "magnetic ordering temperature, exchange couplings and magnons", "method": {"name": "r²SCAN+U (U = 1 eV on Np) fit to collinear orders' energies, with a classical Monte Carlo", "program": "The DFT code and UppASD 6.0.2", "known_error": "Our tests had too few crystals with such spins to give its error."}, "notes": ["These values belong to the calculated collinear order, which may well not be the real one, and another order would have others.", "The couplings are from the energies of collinear orders, with the relaxed crystal held. 20 runs were made, in cells of up to 32 atoms. The k-meshes have 24 to 50 points.", "The Curie–Weiss temperature is much rougher than an ordering temperature, and can have the wrong sign where couplings compete.", "With the same couplings, quantum spins S would have mean-field and Curie–Weiss temperatures (S + 1)/S times as large as these classical ones.", "With a U the couplings and magnons may still be too strong. Classical spins order too low, which can hide that in the temperature.", "The remaining notes are on the crystal's structure and ground state.", "The ground state's moments on neptunium are the spins alone, without the orbital moments that spin–orbit coupling brings. The real moments on neptunium, and their order, may be quite different, or they may vanish.", "r²SCAN+U can choose the wrong magnetic order, or give one to a crystal that really has none."], "caution": "Some of these results are doubtful; see the notes after them.", "values": {"curie_temperature_K": null}, "structure": {"cell": {"a": 5.346, "b": 3.452, "c": 5.638, "beta": 105.41}, "sites": [["Na", "1a", 0, 0, 0], ["Na", "1e", 0.5, 0.5, 0], ["Li", "1f", 0, 0.5, 0.5], ["Np", "1g", 0.5, 0, 0.5], ["O", "2m", 0.2727, 0, 0.7238], ["O", "2n", 0.2618, 0.5, 0.2931]], "relaxed_in": "r²SCAN+U (U = 1 eV on Np)", "starting_structure": "a calculated one from the Alexandria database"}, "ground_state": {"method": "r²SCAN+U", "program": "dft", "energy_above_hull_meV_per_atom": 24, "magnetic_order": "ferromagnetic", "kind_of_order_is_decided_in_this_method": false}, "notes_on_the_results": {"notes": ["Because of the f moments of Np, none of the figures below is given as a value.", "They are fitted to E = −Σ J e·e over pairs of unit vectors, so a positive J favours parallel spins. There are 7 couplings, out to 6.9 Å, which take in those of longer bonds. The fit misses the energies by 0.00 meV per spin, where those energies span 12 meV per spin. The spins are Np 2.0 μB, by the orders' net moments. Spin–orbit coupling is left out, and the functional describes the f moments of Np badly, so what follows may be far from the truth.", "The chief couplings in meV, each with the first atom's number of such neighbours: Np–Np +5.57 (2 at 3.45 Å), +0.13 (2 at 5.35 Å), +0.10 (2 at 5.64 Å), +0.02 (4 at 6.36 Å), 0.00 (4 at 6.61 Å), 0.00 (2 at 6.66 Å), +0.22 (2 at 6.90 Å).", "All of one atom's couplings add up to: Np +12.1 meV.", "In the model this order is stable against every small turn, so no spiral, canting or other order lies lower.", "In a classical Monte Carlo (UppASD) it orders at 13 K, against 47 K in mean field. In one direction its order has next to no stiffness, since its layers or chains are hardly coupled or since couplings cancel, and a lone layer or chain of such spins never quite orders. So the Monte Carlo's figure is only an estimate: the temperature at which the order spreads across the finite sample that was simulated, or across one of its layers. Whether and where the real crystal orders would depend on its anisotropy and on quantum fluctuations, which are left out. The Curie–Weiss temperature is +47 K for these classical spins.", "Magnons, by UppASD's linear spin-wave theory without anisotropy: their band is 23 meV wide, and the stiffness D of ħω = Dq² is 9.9 meV Å², the geometric mean of three principal values that run from 2.4 to 77. That is an exchange stiffness A of 0.08 pJ/m.", "The remaining notes are on the crystal's structure and ground state.", "The magnetic order is undecided, since the lowest states are too close to rank with confidence."]}, "run_times": {"this_property": ["r²SCAN+U single point, 14 runs (16 atoms, spin-polarised): from 34 s to 60 s (both of those: 48 k-points) on 4 vCPUs (Intel Xeon), summing to 11 min.", "r²SCAN+U single point, 6 runs (32 atoms, 24 k-points, spin-polarised): 17 to 40 s each on 16 vCPUs, summing to 2.7 min.", "UppASD, classical Heisenberg Monte Carlo temperature scan with the model's ground state and spin waves (1 spin and 9 couplings per cell, supercells of some thousands of spins): 24 s on 16 vCPUs (AMD EPYC).", "Together these used 93 vCPU-minutes."]}}